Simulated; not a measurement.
{"material": "amorphous AlBO₃ on InGaAs₂", "family": "amorphous insulators on silicon, germanium and other cubic channels", "design": {"channel": "InGaAs2", "host": "Al", "guest": "B", "share": 0.5, "nitrogen": 0}, "what": "one periodic stack of amorphous AlBO₃ and InGaAs₂(001), with two interfaces", "formula": "Al35Ga24In24As40B35O117", "method": "A stack is periodic, with two abrupt interfaces on InGaAs₂(001), and has no native oxide, interlayer, hydrogen or fixed charge. Both of the channel's faces end in Ga and In. The insulator has just enough extra anions to take the electrons of the faces' cut bonds. The channel is an unstrained, ordered cell of eight atoms, and not a random alloy. The insulator was melted and quenched between the faces by the learned potential PET-MAD, with every mass set to 25 u, under restraints that keep the channel whole, its back bonds free of anions, the anions apart and the film unpolarised. Then r²SCAN relaxed it for up to about eight steps at one k-point, with the channel's inner planes held, and lined up the two sides by the potentials at their atoms. The insulator's edges are medians over 6 cells of the glass alone, which PET-MAD quenched and r²SCAN relaxed. They are from PBE0 with 1/ε∞ of exact exchange, in one snapshot of PET-MAD's zero-point and 300 K vibrations. The channel's edges are HSE06's at r²SCAN's lattice, with the valence edge raised as spin–orbit coupling raises r²SCAN's. The code is our DFT code, but for the channel's lattice and spin–orbit shift and the glass's ε∞, which are VASP's.", "check_against_measurements": {"summary": "This method failed its check, against internal photoemission from one group on 12 channels and photoemission from seven groups on silicon. Between channels, a change in the insulator's conduction edge over the channel's valence edge was 0.68 eV off (root mean square), where 0.5 was allowed and predicting no change gives 0.70. A change of insulator was 0.69 eV off for electrons, against 0.64, and 0.87 for holes, against 0.92. Without silica, both were about twice as far off as predicting no change. Against internal photoemission, the conduction edges of insulators other than silica lay 0.5 eV too low on silicon, on average, and 0.5 eV too high on germanium. Barriers for holes were 0.7 eV too high on average, and Al₂O₃'s and HfO₂'s on silicon 0.9 to 2.3 eV too high. Nine of the alloy channels weren't compared, SiGe among them. The channel's gap, which the barrier for electrons subtracts, is unchecked, as are the density, the permittivity and the bonds.", "properties": {}}, "caveats": ["The potential feels no long-range field, and it sets where the ions near the interface end up, and so the interface's dipole. Melting eight pairs again in r²SCAN moved their mean barriers by up to 0.7 eV, and the standard errors leave that out.", "A stack has a gap if r²SCAN gives it over 0.3 eV at its one k-point. The others are averaged in, and the mean is unsound if they are the majority.", "By our own rule, a cell is partly crystallised if its cations' strongest Bragg peak is over half a perfect crystal's. Glassy ones have 0.15 to 0.4 of it, and some lie between.", "The hybrid's gaps of these glasses can miss those of real films by about 2 eV either way. Silica's is 9.9 eV against a measured 8.9 (Afanas'ev and Stesmans, 2000)."], "against_photoemission": "This very pair wasn't compared. In the check's Al₂O₃ on InGaAs₂, the insulator's conduction edge over the channel's valence edge is 0.27 eV below one group's measured value, and the barrier for holes is 1.33 eV above what follows from that group's gap of the insulator. This design may miss by another amount.", "this_stack": {"electron_barrier_ev": 4.979, "hole_barrier_ev": 2.98, "r2scan_gap_at_one_k_point_ev": 1.174}, "mean_of_all_stacks": {"electron_barrier_ev": 4.162, "hole_barrier_ev": 3.797, "percent_with_a_gap": 100.0}, "partly_crystallised": false, "strongest_bragg_peak_of_the_cations": 0.147, "mean_atom_of_the_channel_faces": {"bonds_to_insulator_anions": 2.125, "bonds_to_insulator_cations": 0.25, "bonds_along_the_face": 0.0, "share_with_under_four_bonds": 0.188}, "largest_force_left_ev_angstrom": 0.153, "quench_ps": 13.8, "structure_from_learned_potential": {"lattice_angstrom": [[11.782, 0.0, 0.0], [0.0, 11.782, 0.0], [0.0, 0.0, 33.235]], "sites_fractional": [["Ga", 0.9861, 0.0107, 0.4359], ["In", 0.2316, 0.2276, 0.4318], ["Ga", 0.9344, 0.4676, 0.4558], ["In", 0.2787, 0.7681, 0.4433], ["Ga", 0.4807, 0.9795, 0.4429], ["In", 0.7835, 0.3006, 0.4482], ["Ga", 0.518, 0.5286, 0.4309], ["In", 0.7629, 0.7724, 0.4517], ["As", 0.1022, 0.3805, 0.4], ["As", 0.3958, 0.1259, 0.3962], ["As", 0.1104, 0.8697, 0.4011], ["As", 0.3819, 0.6357, 0.3914], ["As", 0.6239, 0.379, 0.3975], ["As", 0.8813, 0.1462, 0.3961], ["As", 0.6204, 0.8769, 0.4002], ["As", 0.8843, 0.6299, 0.405], ["Ga", 0.0058, 0.2527, 0.353], ["In", 0.2479, 0.9966, 0.3567], ["Ga", 0.9992, 0.7474, 0.3566], ["In", 0.2449, 0.4945, 0.3549], ["Ga", 0.5045, 0.2572, 0.354], ["In", 0.7528, 0.0064, 0.3561], ["Ga", 0.5082, 0.7565, 0.353], ["In", 0.7567, 0.5094, 0.3556], ["As", 0.1151, 0.125, 0.3102], ["As", 0.385, 0.375, 0.3102], ["As", 0.1151, 0.625, 0.3102], ["As", 0.385, 0.875, 0.3102], ["As", 0.6151, 0.125, 0.3102], ["As", 0.885, 0.375, 0.3102], ["As", 0.6151, 0.625, 0.3102], ["As", 0.885, 0.875, 0.3102], ["Ga", 0.0, 0.0, 0.2659], ["In", 0.25, 0.25, 0.2659], ["Ga", 0.0, 0.5, 0.2659], ["In", 0.25, 0.75, 0.2659], ["Ga", 0.5, 0.0, 0.2659], ["In", 0.75, 0.25, 0.2659], ["Ga", 0.5, 0.5, 0.2659], ["In", 0.75, 0.75, 0.2659], ["As", 0.1151, 0.375, 0.2216], ["As", 0.385, 0.125, 0.2216], ["As", 0.1151, 0.875, 0.2216], ["As", 0.385, 0.625, 0.2216], ["As", 0.6151, 0.375, 0.2216], ["As", 0.885, 0.125, 0.2216], ["As", 0.6151, 0.875, 0.2216], ["As", 0.885, 0.625, 0.2216], ["Ga", 0.0, 0.25, 0.1772], ["In", 0.25, 0.0, 0.1772], ["Ga", 0.0, 0.75, 0.1772], ["In", 0.25, 0.5, 0.1772], ["Ga", 0.5, 0.25, 0.1772], ["In", 0.75, 0.0, 0.1772], ["Ga", 0.5, 0.75, 0.1772], ["In", 0.75, 0.5, 0.1772], ["As", 0.1151, 0.125, 0.1329], ["As", 0.385, 0.375, 0.1329], ["As", 0.1151, 0.625, 0.1329], ["As", 0.385, 0.875, 0.1329], ["As", 0.6151, 0.125, 0.1329], ["As", 0.885, 0.375, 0.1329], ["As", 0.6151, 0.625, 0.1329], ["As", 0.885, 0.875, 0.1329], ["Ga", 0.0014, 0.9985, 0.0888], ["In", 0.2545, 0.2473, 0.0874], ["Ga", 0.9967, 0.4957, 0.0899], ["In", 0.2522, 0.7557, 0.0882], ["Ga", 0.502, 0.003, 0.0856], ["In", 0.7512, 0.2497, 0.085], ["Ga", 0.5036, 0.4993, 0.0897], ["In", 0.7455, 0.7549, 0.0885], ["As", 0.1024, 0.3613, 0.0467], ["As", 0.3858, 0.1303, 0.0398], ["As", 0.1341, 0.8965, 0.0458], ["As", 0.3877, 0.6218, 0.0466], ["As", 0.6222, 0.392, 0.0433], ["As", 0.8923, 0.1187, 0.0406], ["As", 0.5996, 0.8627, 0.0427], ["As", 0.89, 0.6269, 0.0475], ["Ga", 0.0461, 0.2042, 0.9945], ["In", 0.2228, 0.0468, 0.9875], ["Ga", 0.0314, 0.7492, 0.0115], ["In", 0.2235, 0.511, 0.0123], ["Ga", 0.4856, 0.2825, 0.0014], ["In", 0.7716, 0.9563, 0.0081], ["Ga", 0.4708, 0.6814, 0.9824], ["In", 0.7454, 0.5325, 0.9958], ["O", 0.488, 0.6639, 0.8336], ["B", 0.2616, 0.6, 0.6467], ["B", 0.3988, 0.5717, 0.7534], ["B", 0.5359, 0.7143, 0.483], ["Al", 0.5988, 0.846, 0.5514], ["O", 0.59, 0.8027, 0.5007], ["O", 0.8415, 0.8748, 0.758], ["B", 0.818, 0.3819, 0.7732], ["B", 0.5331, 0.242, 0.7433], ["B", 0.0436, 0.095, 0.6237], ["O", 0.0857, 0.081, 0.5856], ["Al", 0.0155, 0.6558, 0.8576], ["Al", 0.2738, 0.347, 0.6521], ["Al", 0.0983, 0.2957, 0.7155], ["O", 0.6507, 0.7216, 0.8826], ["B", 0.1093, 0.5923, 0.4869], ["Al", 0.3338, 0.3131, 0.873], ["O", 0.3402, 0.364, 0.6986], ["B", 0.1509, 0.1661, 0.8604], ["O", 0.209, 0.8834, 0.8522], ["O", 0.9344, 0.6306, 0.5777], ["B", 0.3319, 0.2912, 0.7289], ["Al", 0.0625, 0.461, 0.6653], ["O", 0.223, 0.2652, 0.745], ["O", 0.7006, 0.8654, 0.6882], ["Al", 0.6066, 0.457, 0.7246], ["Al", 0.1983, 0.3112, 0.7974], ["B", 0.319, 0.1084, 0.5382], ["Al", 0.9271, 0.5745, 0.9215], ["O", 0.9223, 0.8456, 0.9851], ["O", 0.1131, 0.1065, 0.457], ["O", 0.069, 0.591, 0.9057], ["O", 0.7292, 0.3241, 0.8363], ["B", 0.6979, 0.3739, 0.8716], ["B", 0.8708, 0.344, 0.9573], ["O", 0.2045, 0.7795, 0.9131], ["O", 0.8794, 0.9449, 0.4683], ["B", 0.8399, 0.0677, 0.6342], ["B", 0.6712, 0.2824, 0.9438], ["O", 0.3769, 0.3734, 0.6147], ["O", 0.5108, 0.8097, 0.9517], ["B", 0.6198, 0.8116, 0.6741], ["O", 0.2767, 0.3915, 0.8325], ["B", 0.2878, 0.0004, 0.757], ["O", 0.3485, 0.6232, 0.7214], ["O", 0.2476, 0.1512, 0.5067], ["Al", 0.8498, 0.9194, 0.5194], ["O", 0.8293, 0.7714, 0.5119], ["O", 0.2188, 0.2243, 0.8859], ["Al", 0.8764, 0.2961, 0.6355], ["Al", 0.8526, 0.9018, 0.6972], ["Al", 0.3516, 0.9324, 0.8406], ["O", 0.7454, 0.0543, 0.8095], ["B", 0.6828, 0.192, 0.6034], ["O", 0.7025, 0.5917, 0.7119], ["O", 0.8246, 0.263, 0.7711], ["O", 0.0061, 0.1778, 0.7208], ["O", 0.3163, 0.9954, 0.5442], ["O", 0.7197, 0.4342, 0.7591], ["O", 0.0726, 0.4842, 0.4803], ["O", 0.8607, 0.6789, 0.9508], ["B", 0.1503, 0.8189, 0.8797], ["Al", 0.0391, 0.5323, 0.76], ["O", 0.7324, 0.0971, 0.6258], ["B", 0.3837, 0.6253, 0.8301], ["O", 0.9924, 0.9401, 0.7227], ["Al", 0.5381, 0.3762, 0.5059], ["B", 0.4829, 0.1458, 0.8523], ["Al", 0.7938, 0.5807, 0.761], ["O", 0.1463, 0.6244, 0.7354], ["O", 0.7454, 0.2975, 0.6106], ["B", 0.7406, 0.5041, 0.516], ["O", 0.8461, 0.5385, 0.5025], ["B", 0.9418, 0.6692, 0.6966], ["B", 0.4818, 0.9244, 0.7707], ["O", 0.6815, 0.4212, 0.4968], ["O", 0.2271, 0.6831, 0.672], ["O", 0.2367, 0.4874, 0.95], ["O", 0.6986, 0.5551, 0.5496], ["O", 0.4457, 0.4692, 0.4776], ["O", 0.2547, 0.9948, 0.7968], ["B", 0.3273, 0.0873, 0.6408], ["Al", 0.5386, 0.7978, 0.8503], ["Al", 0.6561, 0.3053, 0.6624], ["B", 0.6468, 0.0433, 0.557], ["O", 0.0303, 0.4267, 0.7162], ["B", 0.7083, 0.5523, 0.6727], ["O", 0.3826, 0.1762, 0.5619], ["Al", 0.4627, 0.2713, 0.5893], ["O", 0.9321, 0.1537, 0.6253], ["B", 0.6573, 0.0199, 0.8368], ["O", 0.8681, 0.4615, 0.9501], ["Al", 0.3491, 0.5697, 0.4999], ["O", 0.4584, 0.2556, 0.8538], ["Al", 0.7009, 0.2057, 0.8081], ["O", 0.1233, 0.6503, 0.9844], ["B", 0.235, 0.6452, 0.7126], ["O", 0.3437, 0.6801, 0.9501], ["O", 0.8992, 0.4603, 0.7808], ["O", 0.3442, 0.9217, 0.4534], ["B", 0.0379, 0.0201, 0.5546], ["O", 0.0096, 0.9412, 0.7945], ["O", 0.7665, 0.3006, 0.9695], ["O", 0.8774, 0.9762, 0.6516], ["O", 0.5416, 0.5889, 0.5928], ["O", 0.408, 0.0621, 0.8541], ["O", 0.3687, 0.3817, 0.9865], ["B", 0.3315, 0.4167, 0.9482], ["O", 0.9384, 0.9666, 0.5575], ["O", 0.0979, 0.0662, 0.8684], ["Al", 0.2131, 0.5298, 0.8176], ["O", 0.0932, 0.0166, 0.5182], ["O", 0.6869, 0.4863, 0.8761], ["Al", 0.4699, 0.7066, 0.6158], ["O", 0.602, 0.6453, 0.4584], ["O", 0.204, 0.4971, 0.6459], ["O", 0.5494, 0.0487, 0.4844], ["O", 0.5709, 0.2248, 0.6244], ["O", 0.9912, 0.5993, 0.6663], ["O", 0.7892, 0.0575, 0.7241], ["O", 0.4935, 0.5111, 0.7499], ["O", 0.3982, 0.9729, 0.747], ["Al", 0.9175, 0.658, 0.5282], ["O", 0.7153, 0.9592, 0.5407], ["O", 0.5776, 0.3027, 0.7105], ["O", 0.7443, 0.6438, 0.8036], ["O", 0.507, 0.3828, 0.557], ["O", 0.3106, 0.1887, 0.6489], ["O", 0.1405, 0.4369, 0.7813], ["O", 0.3578, 0.6091, 0.6235], ["Al", 0.7288, 0.9754, 0.7634], ["O", 0.4185, 0.8458, 0.8797], ["O", 0.6216, 0.6309, 0.968], ["O", 0.7495, 0.8463, 0.9521], ["O", 0.3178, 0.9448, 0.956], ["O", 0.1285, 0.3127, 0.6636], ["B", 0.9518, 0.9164, 0.7616], ["O", 0.6648, 0.7381, 0.5788], ["O", 0.4509, 0.8694, 0.8057], ["O", 0.6653, 0.1559, 0.5624], ["O", 0.7091, 0.1655, 0.4744], ["O", 0.2923, 0.6128, 0.8549], ["Al", 0.3613, 0.8264, 0.9287], ["O", 0.0435, 0.6764, 0.5008], ["O", 0.0411, 0.7961, 0.87], ["O", 0.9023, 0.7667, 0.6842], ["O", 0.949, 0.4233, 0.6292], ["O", 0.2229, 0.6173, 0.4759], ["O", 0.5509, 0.9873, 0.5712], ["B", 0.1534, 0.089, 0.4954], ["O", 0.5759, 0.2387, 0.9601], ["O", 0.4226, 0.6965, 0.4881], ["B", 0.8488, 0.7892, 0.9601], ["Al", 0.4068, 0.9503, 0.581], ["O", 0.1363, 0.1975, 0.8198], ["O", 0.327, 0.5356, 0.5479], ["O", 0.4173, 0.2383, 0.7489], ["O", 0.5351, 0.76, 0.6593], ["O", 0.6006, 0.196, 0.7703], ["O", 0.3811, 0.3866, 0.9146], ["Al", 0.6386, 0.7524, 0.9336], ["O", 0.686, 0.3015, 0.9045], ["O", 0.9669, 0.2847, 0.9569], ["O", 0.0759, 0.604, 0.8143], ["Al", 0.1976, 0.6356, 0.9347], ["O", 0.1, 0.0627, 0.6556], ["Al", 0.1198, 0.9851, 0.8249], ["O", 0.6364, 0.9152, 0.8465], ["Al", 0.903, 0.5745, 0.6226], ["Al", 0.0835, 0.0482, 0.7075], ["B", 0.5958, 0.156, 0.4807], ["O", 0.766, 0.5894, 0.6412], ["Al", 0.4174, 0.4924, 0.5846], ["O", 0.2157, 0.031, 0.7274], ["Al", 0.8524, 0.1901, 0.7249], ["O", 0.591, 0.9319, 0.7595], ["O", 0.3436, 0.5832, 0.7907], ["B", 0.641, 0.6267, 0.574], ["O", 0.8772, 0.611, 0.8729], ["O", 0.3595, 0.9894, 0.6296], ["Al", 0.7309, 0.6142, 0.8543], ["O", 0.9252, 0.6251, 0.7357], ["O", 0.6031, 0.1215, 0.8471], ["O", 0.451, 0.8089, 0.5787], ["O", 0.8036, 0.2749, 0.683], ["O", 0.5237, 0.2466, 0.4835], ["O", 0.6374, 0.4561, 0.6693]]}, "structure_after_r2scan": {"lattice_angstrom": [[11.782, 0.0, 0.0], [0.0, 11.782, 0.0], [0.0, 0.0, 33.235]], "sites_fractional": [["Ga", 0.9864, 0.9967, 0.4383], ["In", 0.2315, 0.2192, 0.4368], ["Ga", 0.9629, 0.492, 0.4473], ["In", 0.2713, 0.757, 0.4451], ["Ga", 0.4675, 0.966, 0.4445], ["In", 0.7378, 0.2623, 0.4429], ["Ga", 0.5148, 0.5209, 0.4319], ["In", 0.7545, 0.7685, 0.4533], ["As", 0.0988, 0.3684, 0.4013], ["As", 0.392, 0.1219, 0.3977], ["As", 0.1087, 0.8623, 0.4012], ["As", 0.3795, 0.6301, 0.3931], ["As", 0.6153, 0.3777, 0.3937], ["As", 0.8823, 0.1387, 0.3986], ["As", 0.6139, 0.8718, 0.4018], ["As", 0.8778, 0.635, 0.4034], ["Ga", 0.9991, 0.2477, 0.3527], ["In", 0.2449, 0.9939, 0.3572], ["Ga", 0.9996, 0.7478, 0.3547], ["In", 0.2419, 0.4935, 0.3555], ["Ga", 0.4963, 0.2488, 0.3527], ["In", 0.7464, 0.0012, 0.3571], ["Ga", 0.5047, 0.7531, 0.3535], ["In", 0.7558, 0.5068, 0.3543], ["As", 0.1151, 0.125, 0.3102], ["As", 0.385, 0.375, 0.3102], ["As", 0.1151, 0.625, 0.3102], ["As", 0.385, 0.875, 0.3102], ["As", 0.6151, 0.125, 0.3102], ["As", 0.885, 0.375, 0.3102], ["As", 0.6151, 0.625, 0.3102], ["As", 0.885, 0.875, 0.3102], ["Ga", 0.0, 0.0, 0.2659], ["In", 0.25, 0.25, 0.2659], ["Ga", 0.0, 0.5, 0.2659], ["In", 0.25, 0.75, 0.2659], ["Ga", 0.5, 0.0, 0.2659], ["In", 0.75, 0.25, 0.2659], ["Ga", 0.5, 0.5, 0.2659], ["In", 0.75, 0.75, 0.2659], ["As", 0.1151, 0.375, 0.2216], ["As", 0.385, 0.125, 0.2216], ["As", 0.1151, 0.875, 0.2216], ["As", 0.385, 0.625, 0.2216], ["As", 0.6151, 0.375, 0.2216], ["As", 0.885, 0.125, 0.2216], ["As", 0.6151, 0.875, 0.2216], ["As", 0.885, 0.625, 0.2216], ["Ga", 0.0, 0.25, 0.1772], ["In", 0.25, 0.0, 0.1772], ["Ga", 0.0, 0.75, 0.1772], ["In", 0.25, 0.5, 0.1772], ["Ga", 0.5, 0.25, 0.1772], ["In", 0.75, 0.0, 0.1772], ["Ga", 0.5, 0.75, 0.1772], ["In", 0.75, 0.5, 0.1772], ["As", 0.1151, 0.125, 0.1329], ["As", 0.385, 0.375, 0.1329], ["As", 0.1151, 0.625, 0.1329], ["As", 0.385, 0.875, 0.1329], ["As", 0.6151, 0.125, 0.1329], ["As", 0.885, 0.375, 0.1329], ["As", 0.6151, 0.625, 0.1329], ["As", 0.885, 0.875, 0.1329], ["Ga", 0.003, 0.9971, 0.0896], ["In", 0.2585, 0.241, 0.0888], ["Ga", 0.9943, 0.5007, 0.0911], ["In", 0.2524, 0.7534, 0.0885], ["Ga", 0.5088, 0.9965, 0.0869], ["In", 0.7469, 0.2516, 0.0866], ["Ga", 0.5027, 0.4997, 0.0887], ["In", 0.746, 0.7542, 0.0877], ["As", 0.1144, 0.3733, 0.0505], ["As", 0.3966, 0.1293, 0.0411], ["As", 0.1254, 0.8851, 0.044], ["As", 0.3899, 0.6256, 0.045], ["As", 0.6207, 0.3888, 0.0423], ["As", 0.8785, 0.107, 0.0429], ["As", 0.5976, 0.858, 0.0408], ["As", 0.8875, 0.6235, 0.0456], ["Ga", 0.9954, 0.2489, 0.0129], ["In", 0.28, 0.9861, 0.9982], ["Ga", 0.0249, 0.7384, 0.0059], ["In", 0.2274, 0.5179, 0.0084], ["Ga", 0.4868, 0.2833, 0.999], ["In", 0.7653, 0.9466, 0.0012], ["Ga", 0.4663, 0.6684, 0.9777], ["In", 0.7407, 0.5295, 0.9949], ["O", 0.4709, 0.6242, 0.8354], ["B", 0.2676, 0.5681, 0.6485], ["B", 0.3961, 0.5296, 0.7569], ["B", 0.5404, 0.7001, 0.4838], ["Al", 0.6037, 0.8226, 0.5528], ["O", 0.5954, 0.7897, 0.5006], ["O", 0.8488, 0.8447, 0.7556], ["B", 0.8149, 0.3481, 0.772], ["B", 0.5344, 0.2059, 0.7419], ["B", 0.0475, 0.0716, 0.62], ["O", 0.0896, 0.0639, 0.5814], ["Al", 0.0103, 0.6249, 0.8531], ["Al", 0.2801, 0.3164, 0.6529], ["Al", 0.1002, 0.2617, 0.7152], ["O", 0.643, 0.6908, 0.8781], ["B", 0.1162, 0.5832, 0.4907], ["Al", 0.3293, 0.271, 0.8751], ["O", 0.3423, 0.3346, 0.7002], ["B", 0.1472, 0.1227, 0.8651], ["O", 0.2043, 0.8703, 0.8475], ["O", 0.9252, 0.5915, 0.5757], ["B", 0.3341, 0.257, 0.729], ["Al", 0.0667, 0.428, 0.6653], ["O", 0.2249, 0.2286, 0.7444], ["O", 0.7079, 0.8342, 0.6861], ["Al", 0.6018, 0.4239, 0.7242], ["Al", 0.1981, 0.2607, 0.7973], ["B", 0.3237, 0.0813, 0.5392], ["Al", 0.9163, 0.5574, 0.9177], ["O", 0.9134, 0.8373, 0.981], ["O", 0.112, 0.0946, 0.4585], ["O", 0.059, 0.5653, 0.9023], ["O", 0.7258, 0.2908, 0.833], ["B", 0.6935, 0.344, 0.8675], ["B", 0.8585, 0.3363, 0.9563], ["O", 0.2028, 0.7524, 0.9048], ["O", 0.8772, 0.9301, 0.4696], ["B", 0.8442, 0.0374, 0.6322], ["B", 0.6658, 0.262, 0.9408], ["O", 0.3828, 0.3452, 0.6154], ["O", 0.5036, 0.7922, 0.9448], ["B", 0.6265, 0.7777, 0.674], ["O", 0.2714, 0.3419, 0.833], ["B", 0.2946, 0.9629, 0.7485], ["O", 0.3517, 0.5903, 0.7258], ["O", 0.2525, 0.1242, 0.5072], ["Al", 0.8536, 0.8962, 0.5207], ["O", 0.8302, 0.7497, 0.5115], ["O", 0.2125, 0.1856, 0.8894], ["Al", 0.8788, 0.2661, 0.6347], ["Al", 0.8597, 0.8691, 0.6949], ["Al", 0.3481, 0.8992, 0.831], ["O", 0.7434, 0.0175, 0.8072], ["B", 0.6867, 0.1657, 0.6022], ["O", 0.6971, 0.5617, 0.711], ["O", 0.8266, 0.2294, 0.7695], ["O", 0.01, 0.1422, 0.7187], ["O", 0.3185, 0.9692, 0.5468], ["O", 0.7188, 0.3994, 0.7562], ["O", 0.0823, 0.4749, 0.4813], ["O", 0.8624, 0.6662, 0.948], ["B", 0.1465, 0.7963, 0.8721], ["Al", 0.0337, 0.4884, 0.7601], ["O", 0.7371, 0.0678, 0.623], ["B", 0.3695, 0.5789, 0.8326], ["O", 0.9997, 0.9078, 0.7195], ["Al", 0.5399, 0.3582, 0.5059], ["B", 0.482, 0.1098, 0.8495], ["Al", 0.7903, 0.5477, 0.7584], ["O", 0.1491, 0.5697, 0.7352], ["O", 0.7489, 0.2701, 0.6096], ["B", 0.7456, 0.4788, 0.5102], ["O", 0.8502, 0.5151, 0.4962], ["B", 0.9438, 0.6346, 0.6955], ["B", 0.4862, 0.8841, 0.7646], ["O", 0.6891, 0.3896, 0.4926], ["O", 0.2345, 0.6486, 0.6749], ["O", 0.2272, 0.4681, 0.9478], ["O", 0.6938, 0.5302, 0.5422], ["O", 0.4508, 0.457, 0.4791], ["O", 0.2552, 0.9529, 0.7871], ["B", 0.3306, 0.0561, 0.6443], ["Al", 0.5301, 0.7613, 0.8445], ["Al", 0.6579, 0.2736, 0.6623], ["B", 0.6493, 0.0194, 0.5575], ["O", 0.0258, 0.3886, 0.7153], ["B", 0.7065, 0.5193, 0.6723], ["O", 0.387, 0.1521, 0.5616], ["Al", 0.4679, 0.2441, 0.5894], ["O", 0.9353, 0.1252, 0.6233], ["B", 0.6534, 0.9837, 0.8337], ["O", 0.8456, 0.4501, 0.9462], ["Al", 0.3553, 0.5571, 0.5029], ["O", 0.4583, 0.2161, 0.8599], ["Al", 0.7021, 0.1692, 0.8061], ["O", 0.12, 0.6434, 0.9787], ["B", 0.2386, 0.6039, 0.7149], ["O", 0.3385, 0.6572, 0.946], ["O", 0.8933, 0.429, 0.7808], ["O", 0.329, 0.913, 0.4545], ["B", 0.0452, 0.9937, 0.5526], ["O", 0.0084, 0.9336, 0.791], ["O", 0.7626, 0.276, 0.966], ["O", 0.8814, 0.9457, 0.6496], ["O", 0.5466, 0.5622, 0.5906], ["O", 0.4057, 0.0304, 0.8413], ["O", 0.3665, 0.3797, 0.9866], ["B", 0.3223, 0.3979, 0.9475], ["O", 0.9475, 0.9376, 0.5575], ["O", 0.0798, 0.0331, 0.8702], ["Al", 0.202, 0.4782, 0.8187], ["O", 0.0992, 0.9852, 0.5158], ["O", 0.6813, 0.4565, 0.8708], ["Al", 0.4748, 0.677, 0.616], ["O", 0.6051, 0.6327, 0.4581], ["O", 0.2094, 0.466, 0.6464], ["O", 0.5169, 0.0335, 0.4901], ["O", 0.5751, 0.1955, 0.6239], ["O", 0.9956, 0.5659, 0.6652], ["O", 0.7933, 0.025, 0.7222], ["O", 0.491, 0.4694, 0.7531], ["O", 0.4064, 0.9351, 0.7398], ["Al", 0.9138, 0.6338, 0.5276], ["O", 0.7193, 0.9364, 0.5414], ["O", 0.5766, 0.2684, 0.7093], ["O", 0.7337, 0.6135, 0.7995], ["O", 0.5114, 0.3572, 0.5571], ["O", 0.3189, 0.1598, 0.6501], ["O", 0.1225, 0.3808, 0.7846], ["O", 0.3641, 0.5794, 0.6249], ["Al", 0.7323, 0.9407, 0.7605], ["O", 0.4112, 0.8172, 0.8722], ["O", 0.6176, 0.6194, 0.9648], ["O", 0.743, 0.8295, 0.946], ["O", 0.312, 0.919, 0.9474], ["O", 0.1348, 0.2816, 0.6638], ["B", 0.9566, 0.8937, 0.7588], ["O", 0.6723, 0.7091, 0.5761], ["O", 0.4497, 0.8259, 0.7985], ["O", 0.6659, 0.1329, 0.5608], ["O", 0.6881, 0.121, 0.471], ["O", 0.2772, 0.5631, 0.8574], ["Al", 0.3548, 0.7989, 0.9206], ["O", 0.0435, 0.663, 0.5032], ["O", 0.0408, 0.7656, 0.8614], ["O", 0.906, 0.7326, 0.6828], ["O", 0.9548, 0.3906, 0.6284], ["O", 0.2281, 0.6113, 0.4811], ["O", 0.555, 0.9625, 0.5726], ["B", 0.1585, 0.0642, 0.4951], ["O", 0.5684, 0.2257, 0.9581], ["O", 0.4289, 0.6821, 0.4908], ["B", 0.8435, 0.7766, 0.9555], ["Al", 0.4111, 0.9242, 0.5832], ["O", 0.1561, 0.1367, 0.8203], ["O", 0.3299, 0.51, 0.5491], ["O", 0.4189, 0.2018, 0.7485], ["O", 0.5416, 0.725, 0.6597], ["O", 0.6031, 0.158, 0.7681], ["O", 0.368, 0.3534, 0.9154], ["Al", 0.6324, 0.7352, 0.9277], ["O", 0.6822, 0.275, 0.9014], ["O", 0.9645, 0.2964, 0.9632], ["O", 0.072, 0.5615, 0.812], ["Al", 0.1921, 0.6113, 0.9272], ["O", 0.1039, 0.0332, 0.6511], ["Al", 0.1218, 0.9782, 0.82], ["O", 0.628, 0.8795, 0.8426], ["Al", 0.9049, 0.5393, 0.6223], ["Al", 0.0897, 0.0152, 0.7028], ["B", 0.5766, 0.13, 0.4818], ["O", 0.7685, 0.5526, 0.6411], ["Al", 0.421, 0.4649, 0.5854], ["O", 0.2278, 0.9999, 0.7179], ["Al", 0.856, 0.1572, 0.7234], ["O", 0.5969, 0.8913, 0.7553], ["O", 0.3341, 0.5311, 0.7933], ["B", 0.6439, 0.5998, 0.5702], ["O", 0.8693, 0.5891, 0.8688], ["O", 0.3629, 0.9589, 0.6319], ["Al", 0.7241, 0.5849, 0.8501], ["O", 0.9244, 0.5885, 0.7339], ["O", 0.6025, 0.0861, 0.8452], ["O", 0.4584, 0.7828, 0.5799], ["O", 0.8058, 0.2425, 0.6818], ["O", 0.5222, 0.2328, 0.481], ["O", 0.6344, 0.4239, 0.6689]]}, "definitions": "The barrier for holes is the channel's valence edge less the insulator's, and that for electrons is the insulator's conduction edge less the channel's. By our own rule, the glass's valence edge passes over one filled level for every 20 anions, which in oxides usually puts it 0.2 to 0.7 eV under the highest, and with nitrogen can put it further. Its conduction edge passes over up to as many empty levels that are spread over fewer than ten atoms.", "run_times": ["r²SCAN and HSE06 on the channel's crystal in our DFT code (8 atoms): 279 s on 16 vCPUs (AMD EPYC).", "melt, quench and vibrations of the glass with PET-MAD, 6 runs (130 atoms): 977 to 2,703 s each on 4 vCPUs (AMD EPYC, Intel Xeon).", "r²SCAN relaxation of the glass in our DFT code, 6 runs (130 atoms): 220 to 573 s each on 16 vCPUs (AMD EPYC, Intel Xeon).", "levels of the glass in our DFT code, once with HSE06 and twice with dielectric-dependent PBE0, 6 runs (130 atoms): 246 to 554 s each on 16 vCPUs (AMD EPYC, Intel Xeon).", "melt and quench of the insulator on the channel with PET-MAD, 10 runs (275 atoms): 902 to 1,653 s each on 16 vCPUs (AMD EPYC, Intel Xeon).", "r²SCAN relaxation of the stack in our DFT code, 10 runs (275 atoms): 171 to 714 s each on 16 vCPUs (AMD EPYC, Intel Xeon)."]}